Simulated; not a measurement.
{"formula": "Cu2SiSe3", "space_group": "Cc", "property": "point defect", "of": {"defect": "interstitial Se"}, "method": {"name": "DD-RSH-CAM supercell at one k-point, with the atoms held where r²SCAN left them after a search in PBEsol, and corrected for its size", "program": "VASP 6.6.1, with our DFT code for the band gap and the permittivities, and pydefect 0.10.1 for the correction", "known_error": "This sort of defect wasn't checked systematically, but donors' levels deeper than 0.1 eV were 0.4 eV from measured ones on average, and anion vacancies' 0.2 eV."}, "notes": ["Charges from 0 to −2 were calculated, in a supercell of 48 atoms whose images lie 10.2 Å apart. There, at one mean-value k-point, away from Γ, VASP relaxed nine defect structures with PBEsol, and then, with r²SCAN, the best at each charge that the defect held. A relaxation stops, often at its first step in the second functional, once it is predicted to gain under 4 meV more in the first or 8 meV in the second, and that gain is counted. One that runs out of steps may have up to 50 meV left. The size correction (after Kumagai and Oba) uses a static permittivity of 11.2 to 13.8 by axis.", "Only its likeliest places were calculated, so a lower one may have been missed. Only the nearest neighbours are listed, so longer bonds may be left out.", "The remaining notes are on the crystal's structure and ground state.", "r²SCAN puts Cu's and Ag's filled d levels too high, so such a compound's gap is typically 0.6 to 1.1 eV too narrow, and can close."], "caution": "Some of these results are doubtful; see the notes after them.", "values": {"host_band_gap_eV": 1.79, "stable_charges": [0, -2], "further_charges_may_be_stable": true, "transition_levels": [{"charges": "0/-2", "above_valence_band_eV": 1.51, "below_conduction_band_eV": 0.28}]}, "structure": {"cell": {"a": 6.676, "b": 11.727, "c": 6.681, "beta": 108.48}, "sites": [["Cu", "4a", 0, 0.0867, 0], ["Cu", "4a", 0.0088, 0.2548, 0.5013], ["Si", "4a", 0.0262, 0.4151, 0.0227], ["Se", "4a", 0.3828, 0.4152, 0.1217], ["Se", "4a", 0.3876, 0.0786, 0.143], ["Se", "4a", 0.3875, 0.2418, 0.6251]], "relaxed_in": "r²SCAN", "starting_structure": "a calculated one from the Materials Project"}, "ground_state": {"method": "r²SCAN", "program": "our DFT code", "energy_above_hull_meV_per_atom": 19, "magnetic_order": "none"}, "notes_on_the_results": {"notes": ["VASP then ran DD-RSH-CAM on two of the defect's structures and on the perfect cell, with the atoms held. Those are the states that were stable in r²SCAN or might become so, and the hybrid hasn't tested any other charge. The valence-band top is the perfect cell's highest level, moved by r²SCAN's step from its k-point to the true top, and the gap of 1.8 eV is DD-RSH-CAM's by our DFT code. DD-RSH-CAM's share of exact exchange falls from 100% at short range to 10% at long range, which is the inverse of the crystal's electronic permittivity, and is half way between at 0.4 Å. In our tests DD-RSH-CAM gives Cu₂O its measured gap, but makes those of CuCl, CuBr and CuI 0.5 to 0.8 eV too wide.", "As the Fermi level rises through the gap, the defect's charge goes from 0 to −2. (0/−2) lies 1.51 eV above the valence-band top and 0.28 eV below the conduction-band bottom. It takes more than one electron at once (negative U), and there the charge −1 lies at most 0.28 eV higher (as 0 with a free electron). No positive state was found to be stable in the gap.", "Counting from the valence-band top, the study from r²SCAN's energies, in HSE06's gap of 1.4 eV, has (0/−2) at 1.20 eV. That puts (0/−2) 0.19 eV below HSE06's conduction-band bottom.", "At a charge of −2, it has 2 Si at 2.30 to 2.34 Å and 1 Cu at 2.36 Å, and one Cu atom has moved 1.6 Å off its site. At a charge of 0, it has 1 Si at 2.24 Å, 1 Se at 2.35 Å and 2 Cu at 2.71 to 2.83 Å, and one Se atom has moved 0.9 Å away from it.", "No run was made at a positive charge, since the search stops where PBEsol shows no level of the defect's own for more holes, so such a state isn't ruled out. That near the conduction-band bottom, and at so high a charge, (0/−2) may not lie in the gap at all, given the error of the correction for the cell's size."]}, "run_times": {"this_property": ["Our DFT code, r²SCAN DFPT permittivity and Born charges with their ground state (12 atoms, 180 k-points, 180-point k-mesh for the density and further k-points of its own for the field's response): 4.4 min on 16 vCPUs (AMD EPYC).", "Our DFT code, RPA@r²SCAN dielectric matrix at one q-point with its ground state (12 atoms, 3 k-points, 1,035 empty bands, 150 eV screening cutoff): 32 s on 16 vCPUs (AMD EPYC).", "Our DFT code, DD-RSH-CAM single point (12 atoms, 4×4×4 k-mesh): 2.3 min on 16 vCPUs (AMD EPYC).", "Our DFT code, DD-RSH-CAM's screened stand-in single point with band energies (12 atoms, 4×4×4 k-mesh, bands at 1 k-point): 2.8 min on 16 vCPUs (AMD EPYC).", "Our DFT code, r²SCAN single point (12 atoms, 36 k-points): 16 s on 4 vCPUs (AMD EPYC).", "Our DFT code, HSE06 single point with band energies (12 atoms, 4×4×4 k-mesh, bands at 1 k-point): 2.0 min on 16 vCPUs (AMD EPYC).", "Our DFT code, r²SCAN single point with band energies (12 atoms, 80 k-points, bands at 4 k-points): 26 s on 4 vCPUs (AMD EPYC).", "Our DFT code, r²SCAN DFPT Γ-point phonons, permittivity and Born charges with their ground state (12 atoms, 180 k-points, 180-point k-mesh for the density and further k-points of its own for the field's response): 3.1 min on 16 vCPUs (AMD EPYC).", "pydefect, finite-size charge corrections, 6 runs: 2 to 3 s each on 4 vCPUs (AMD EPYC), summing to 14 s.", "Its runs, timed or not, include those on the perfect crystal, and the semilocal search for the defect's structures."]}}